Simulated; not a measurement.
{"formula": "CaMg2Bi2", "space_group": "P-3m1", "property": "relaxed structure and ground state", "method": {"name": "PBEsol", "program": "dft", "in_general": "The crystal is relaxed with density functional theory in a plane-wave PAW code, using PBEsol, a GGA functional, with spin. DFT starts from a learned potential's guess (PET-MAD or PET-OMat) where that lies near the starting structure, and from the starting structure too where the guess goes far. A few collinear magnetic orders are tried wherever a moment survives, and the relaxation keeps the starting symmetry unless such an order lowers it. All this is at 0 K, for perfectly ordered crystals, without zero-point energy, spin–orbit coupling, a Hubbard U or long-range dispersion forces.", "caveats": ["Spin–orbit coupling, which is left out, may narrow or close this gap. In our tests on 266 insulators with bismuth, pooled over methods from PBE and r²SCAN to hybrids and G₀W₀, it took 0.45 eV off the gap in the median, and up to 1.7."]}, "structure": {"cell": {"a": 4.736, "c": 7.59}, "sites": [["Ca", "1a", 0, 0, 0], ["Mg", "2d", "1/3", "2/3", 0.3709], ["Bi", "2d", "1/3", "2/3", 0.7631]], "relaxed_in": "PBEsol", "starting_structure": "a measured one from the Crystallography Open Database", "before_relaxation": {"space_group": "P-3m1", "cell": {"a": 4.724, "c": 7.651}, "sites": [["Ca", "1a", 0, 0, 0], ["Mg", "2d", "1/3", "2/3", 0.3699], ["Bi", "2d", "1/3", "2/3", 0.7587]]}}, "values": {"volume_Å3_per_atom": 29.49, "density_g_per_cm3": 5.71, "formation_energy_eV_per_atom": -0.575, "band_gap_eV": 0.51, "least_direct_gap_eV": 0.51, "magnetic_order": "none"}, "measured": ["Measured at 173 K: a = 4.724 Å and c = 7.651 Å (May et al., Inorganic Chemistry, 2011; COD 4326718). The relaxed volume is 0.3% smaller. In the measured cell, the relaxed fractional coordinates put every atom within 0.04 Å of its measured place."], "notes_on_the_results": {"notes": ["Relaxed CaMg₂Bi₂: space group P-3m1, 5 atoms in the primitive cell, 29.49 Å³ per atom, 5.71 g/cm³", "Neighbours: Ca has 6 Bi at 3.27 Å [octahedron]. Mg has 4 Bi (3 at 2.92 and 1 at 2.98 Å) and 3 Mg at 3.36 Å. Bi has 4 Mg (3 at 2.92 and 1 at 2.98 Å) and 3 Ca at 3.27 Å. The shortest Ca–Mg distance is 3.92 Å.", "Formation energy: −0.575 eV per atom, from fcc Ca (space group Fm-3m), hcp Mg (space group P6_3/mmc) and rhombohedral Bi (space group R-3m).", "Magnetism: no moments survive from a start with parallel spins.", "Band gap (PBEsol): 0.51 eV, direct, at Γ. Spin–orbit coupling, which is left out, may narrow or close this gap. In our tests on 266 insulators with bismuth, pooled over methods from PBE and r²SCAN to hybrids and G₀W₀, it took 0.45 eV off the gap in the median, and up to 1.7."]}, "run_times": {"this_calculation": ["PBEsol single point, 2 runs (5 atoms): 5 s (75 k-points, spin-polarised) and 6 s (288 k-points) on 4 vCPUs (Intel Xeon).", "PBEsol relaxation (5 atoms, 144 k-points, 5 steps): 7 s on 4 vCPUs (Intel Xeon).", "PBEsol single point with band energies, 4 runs (5 atoms, 196 k-points): from 4 s (bands at 5 k-points) to 10 s (bands at 125 k-points) on 4 vCPUs (Intel Xeon), summing to 24 s.", "Together these used 2.8 vCPU-minutes."]}}